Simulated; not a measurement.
{"formula": "LaTiTaO6", "space_group": "C2", "property": "refractive index and optical absorption", "method": {"name": "r²SCAN by independent particles, moved to HSE06's gap, without excitons, local fields, phonons or spin–orbit coupling", "program": "dft", "known_error": "In our tests on 54 crystals with direct gaps over 1.2 eV, it missed the refractive index measured below the gap by 3% on average, while Abbe numbers were about a quarter too high, and absorption near the edge was often only half the measured."}, "notes": ["r²SCAN misplaces the f levels of La, so the transitions from or to them are unreliable.", "The onsets share the error of HSE06's gap. In our tests on 35 oxides of early transition metals to which it gave over 4 eV, HSE06's gap was always wider than the measured one, mostly an edge of absorption, by 1.0 eV on average.", "Coordinates of k are in the reciprocal axes of the conventional cell.", "The remaining notes are on the crystal's structure and ground state.", "In a wide-gap oxide of Ti, V, Nb, Ta, Mo or W, the gap in r²SCAN is typically 0 to 15% below the measured edge of absorption, by our tests."], "structure": {"cell": {"a": 11.226, "b": 8.861, "c": 5.272, "beta": 115.09}, "sites": [["La", "2a", 0, 0, 0], ["La", "2b", 0, 0.3877, 0.5], ["Ti", "4c", 0.2365, 0.6112, 0.2022], ["Ta", "4c", 0.2336, 0.7755, 0.6989], ["O", "4c", 0.1405, 0.1536, 0.4007], ["O", "4c", 0.1411, 0.2347, 0.8997], ["O", "4c", 0.1418, 0.6124, 0.7944], ["O", "4c", 0.1413, 0.7723, 0.2887], ["O", "4c", 0.1412, 0.9398, 0.7733], ["O", "4c", 0.146, 0.4515, 0.2789]], "relaxed_in": "r²SCAN", "starting_structure": "a calculated one from the Materials Project"}, "values": {"refractive_index_at_long_wavelengths": 2.08, "electronic_permittivity": 4.32, "refractive_index_at_589_nm": 2.13, "refractive_index_at_589_nm_by_polarisation": {"nearly perpendicular to the bc plane": 2.06, "along b": 2.15, "at 9° from c": 2.17}, "birefringence_at_long_wavelengths": 0.11, "birefringence_at_589_nm": 0.12, "abbe_number": 32, "onset_of_direct_absorption_at_1_per_μm_eV": 5.32, "onset_above_band_gap_eV": 0.15, "onset_of_direct_absorption_at_10_per_μm_eV": 5.43, "direct_absorption_at_589_nm_per_μm": 0, "efficiency_of_an_ideal_solar_cell_0.5_μm_thick_by_direct_absorption_percent": 0.0}, "ground_state": {"method": "r²SCAN", "program": "dft", "energy_above_hull_meV_per_atom": 16, "magnetic_order": "none"}, "notes_on_the_results": {"notes": ["Every transition is moved up by 1.24 eV, which makes the least direct gap 5.30 eV, as in HSE06. The band gap in HSE06 is 5.17 eV, and without phonons nothing is absorbed between the two.", "The transition across r²SCAN's least direct gap, at the zone-boundary point k = (0.5, 0.5, −0.5), is weak: its Kane energy 2|p|²/m is 0.02 eV, as a mean over polarisations. The first transition at that point whose mean Kane energy is 1 eV or more lies 2.00 eV higher.", "The polarisations' onsets lie close together: their spread, from where one reaches 1 per μm to where all do, is 0.03 eV.", "Up to 12 eV, the mean ε₂, smoothed by 0.1 eV, has peaks of 5.2 at 5.8 eV, 6.2 at 7.3 eV and 5.8 at 8.6 eV.", "The remaining notes are on the crystal's structure and ground state.", "The crystal lies 16 meV per atom above another structure of this formula, one from the Materials Project in space group Pna2_1."]}, "run_times": {"this_property": ["HSE06 single point with band energies (18 atoms, 30 k-points, bands at 8 k-points): 27 s on 16 vCPUs (AMD EPYC).", "r²SCAN single point with independent-particle optics (18 atoms, 90 k-points, 169 bands, k·p interpolation between the k-points): 2.3 min on 4 vCPUs (AMD EPYC).", "r²SCAN single point with independent-particle optics (18 atoms, 90 k-points, 1 k-point for the optics, 75 empty bands): 58 s on 4 vCPUs (AMD EPYC).", "Together these used 20 vCPU-minutes."]}}